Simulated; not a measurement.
{"formula": "Rb3CrNp3Se8", "space_group": "R-3m", "property": "Bader charges", "method": {"name": "r²SCAN+rVV10, with Bader's analysis of the density", "program": "our DFT code", "known_error": "In our tests on over 100 crystals, our DFT code's and VASP's mean charges of an element differed by 0.01 e in the median, and by about 0.3 e at most, in perchlorates, where our DFT code's match a calculation with all the electrons."}, "notes": ["Sites are numbered by element in the order of the structure's list, and are given only where an element's atoms differ by 0.05 e or more.", "A Bader charge is not an oxidation state: in a salt it's usually smaller, and in an alloy it also counts how the atoms share the space.", "Our own script averages the atoms' charges, and gives any maximum of the density on a bond between two like atoms of a non-metal or metalloid to those atoms.", "Electrons between the atoms, as in an electride, count as an atom's unless the density has a maximum there.", "The values leave out spin–orbit coupling.", "The remaining notes are on the crystal's structure and ground state.", "A partly filled 5f shell has several states in r²SCAN, and a calculation can end in one that is up to 0.1 eV per atom above the lowest, with another gap and another ranking of the magnetic orders.", "The ground state's moments on neptunium are the spins alone, without the orbital moments that spin–orbit coupling brings. The real moments on neptunium, and their order, may be quite different, or they may vanish.", "r²SCAN puts the filled 5f levels of neptunium too high and the empty ones too low, which can close a gap, and then makes its magnetic order unreliable.", "Without a U, r²SCAN+rVV10 can turn an insulating sulfide or selenide with moments into a metal, as r²SCAN did GaV₄S₈ in our tests, though most such metals had no gap in HSE06 either.", "r²SCAN+rVV10 can give a metal moments that are too large, or that the real one lacks, and can choose the wrong order."], "caution": "The crystal's structure or ground state is in some doubt; see the notes after the results.", "values": {"mean_charges_e": {"Rb": 0.8, "Cr": 1.29, "Np": 1.84, "Se": -1.15}, "charges_of_unlike_sites_e": {"Se1": -1.22, "Se2": -1.13}, "mean_basin_volumes_Å3": {"Rb": 28.7, "Cr": 12.0, "Np": 21.4, "Se": 36.5}}, "structure": {"cell": {"a": 8.233, "c": 24.276}, "sites": [["Rb", "9d", 0.5, 0, 0.5], ["Cr", "3a", 0, 0, 0], ["Np", "9e", 0.5, 0, 0], ["Se", "6c", 0, 0, 0.2657], ["Se", "18h", 0.1547, 0.8453, 0.0619]], "relaxed_in": "r²SCAN+rVV10", "starting_structure": "a calculated one from the Alexandria database"}, "ground_state": {"method": "r²SCAN+rVV10", "program": "our DFT code", "energy_above_hull_meV_per_atom": 43, "magnetic_order": "ferromagnetic", "kind_of_order_is_decided_in_this_method": false}, "notes_on_the_results": {"notes": ["The basins leave out 4% of the cell, where the density is under 0.001 electrons per bohr³.", "The remaining notes are on the crystal's structure and ground state.", "The magnetic order is undecided, since the lowest states are too close to rank with confidence.", "The Cr ions lie on a symmetry axis and, by a rough count from the net moment, may have their d level partly filled, and no run started from a Jahn–Teller distortion that alternates from ion to ion. So r²SCAN+rVV10 could have missed a gap that needs such a distortion, or an order of the orbitals or charges.", "Spin–orbit coupling takes the ground state's density of states at the Fermi level from 0.18 to 0.60 per eV per atom. So large a change may come from a sharp peak, and is then unreliable."]}, "run_times": {"this_property": ["Our DFT code, r²SCAN+rVV10 single point with Bader charges (15 atoms, 200 k-points, spin-polarised): 71 s on 16 vCPUs (AMD EPYC)."]}}